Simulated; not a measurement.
{"material": "amorphous SiO₂/largely crystalline HfO₂ with an oxide layer of Tc", "family": "dipole layers between amorphous silica and largely crystalline hafnia", "design": {"dopant": "Tc", "codopant": null, "share": 50}, "added_cations_1e14_per_cm2": {"Tc": 7.26}, "method": "Learned potentials made this structure. NEP89 quenched the two films, and PET-MAD relaxed them, and then, with every mass set to 25 u, melted the middle of the stack at 5000 K, held it at 3200 K for 4.5 ps, cooled it to 1400 K in 9 ps and then to 100 K, and relaxed it. r²SCAN at 500 eV (PAW, Γ point, dipole correction) then relaxed it for up to 12 steps, towards 0.12 eV/Å. Atoms tagged 0 stayed where the potentials put them, and those tagged 2 moved as one body. The undoped stacks' and crystalline oxides' values were calculated beforehand in the DFT code, with the same PAW files. A threshold shift is the vacuum step of a blank, which is the same stack with a layer of HfO₂, less this stack's. In trials with Tc alone, no chain of bonds joined the silica to the hafnia in 8 of 11 cells. The shift of such a cell is that of two separate faces with the oxide between them, and not of a bonded gate stack.", "check_against_measurements": "This method missed its check: for six elements, differences between mean shifts were 0.32 V off, where 0.25 was allowed and predicting no change gives 0.44. That supports a large change's direction, and not its size. The other quantities are unchecked. No measured shift was compared for Tc.", "limits": "There is no silicon channel, gate metal or fixed charge, and the layer was put at the interface by hand. The potentials have no explicit long-range electrostatics. PET-MAD's energies favour large dipoles more than r²SCAN's do, so it probably exaggerates differences between layers. The slab's free faces can set its gap. The melt's height is fixed by an assumed volume for each oxide, which the added thickness mostly repeats.", "note": "This is one small glass. Its step scatters from glass to glass by 0.6 to 1.2 V, depending on the layer, so only the mean of many is a prediction. A state's shares are as the DFT code divides it among the atoms, and another division would give other shares.", "zero_of_the_shifts": "The blank only adds HfO₂ to HfO₂, which should shift nothing, yet its vacuum step lies 0.26 ± 0.05 V from that of the stack with no layer, for an unknown cause. So the zero of these shifts is unsure by about that much, and those from the blank were mostly more negative than the measured ones.", "r2SCAN": {"vacuum_step_hafnia_less_silica_eV": -2.729, "slab_gap_eV": 0.408, "highest_filled_state_shares": {"Si": 0.04, "O": 0.96, "Hf": 0.0, "Tc": 0.0}, "lowest_empty_state_shares": {"Si": 0.0, "O": 0.47, "Hf": 0.03, "Tc": 0.49}, "threshold_shift_V": 1.767, "largest_force_left_eV_per_angstrom": 0.468, "dopants": {"Tc": {"effective_coordination_number": 3.96, "oxygen_bond_angstrom": 1.725, "share_of_its_oxygens_on_Si": 0.0, "share_of_its_oxygens_on_Hf": 0.5}}, "Si_O_Si_bridges": 48, "oxygens_on_one_Si": 0, "O_O_bonds": 0}, "structure_from_the_learned_potentials": {"cell_angstrom": [10.5, 10.5, 32.0], "elements": "Si O Si O O Si Si O Si O O O O Si O Si O O O O Si O Si O O Si Si Si O O O O Si O O Si O O O Si O O O Si O Si O O O O O O O Si Si O O O O O O O Si Si Si O Si O O Si O O Hf Hf Hf Hf Hf O O O Hf Hf O Hf Hf O O O O O O Hf O O O O O O Hf Hf O Hf O O O O O O Hf O O O Hf O Hf O Hf Hf O O O O O Hf O Hf O O O O O Hf Hf O Hf Hf O O O O O O O O Tc O Tc Tc O O O O O O Tc O O O O O O O O O O O O Tc O O O O O O Tc O O Tc O Tc", "tags": "111100101001000000000101111000010101001010100010101100110001111111110011222122222111221121121212111112121112121222121121221212121221122121112122111111111111111111111111111111111111", "positions_angstrom": [[7.032, 4.746, 8.883], [5.123, 2.416, 11.609], [1.321, 0.901, 11.367], [1.131, 9.95, 12.116], [0.617, 8.298, 5.537], [5.634, 7.336, 8.217], [5.345, 4.011, 11.241], [6.863, 6.361, 8.667], [10.247, 9.166, 11.69], [8.092, 10.269, 7.613], [0.619, 5.64, 5.672], [5.036, 8.075, 9.518], [3.835, 1.949, 5.046], [0.667, 4.243, 6.502], [4.625, 6.351, 7.391], [8.202, 0.136, 6.018], [4.425, 3.103, 7.288], [7.179, 9.641, 5.206], [0.771, 4.534, 8.101], [8.822, 2.155, 8.247], [4.677, 1.736, 8.126], [5.676, 4.182, 9.626], [8.435, 2.931, 6.88], [2.535, 8.886, 9.419], [6.662, 4.569, 12.023], [2.932, 6.016, 11.27], [4.052, 1.328, 11.028], [1.352, 7.004, 6.132], [7.817, 1.752, 5.895], [5.42, 7.312, 5.045], [9.778, 3.491, 6.18], [10.39, 9.092, 10.044], [3.579, 0.453, 5.689], [8.218, 2.56, 12.021], [2.006, 3.444, 6.07], [3.832, 8.724, 10.389], [9.753, 10.49, 5.538], [1.272, 7.04, 7.766], [3.459, 7.558, 11.474], [5.799, 8.831, 5.611], [4.302, 10.184, 11.017], [2.869, 7.014, 5.584], [2.677, 1.606, 11.857], [7.788, 0.97, 8.661], [6.238, 1.427, 8.45], [0.658, 9.84, 6.034], [8.214, 4.371, 9.941], [2.009, 0.063, 5.48], [0.018, 6.205, 10.018], [0.725, 9.852, 7.643], [8.112, 0.708, 10.196], [9.071, 10.195, 12.21], [3.978, 0.544, 7.267], [3.627, 3.347, 5.892], [10.496, 6.162, 11.654], [1.44, 0.667, 9.761], [5.976, 8.555, 7.204], [4.214, 4.76, 5.293], [7.401, 4.099, 7.403], [1.534, 5.822, 12.097], [10.084, 7.648, 12.214], [3.877, 1.81, 9.502], [8.171, 4.139, 11.572], [1.154, 5.889, 8.913], [8.937, 1.192, 11.518], [4.061, 4.918, 11.649], [1.144, 9.694, 9.175], [9.393, 5.06, 12.132], [4.566, 9.791, 5.128], [4.319, 6.324, 5.788], [10.468, 1.762, 11.5], [2.566, 5.764, 9.693], [6.778, 4.418, 25.423], [9.366, 2.664, 26.522], [4.115, 9.667, 26.515], [10.309, 4.24, 19.244], [9.368, 9.664, 26.519], [8.219, 0.918, 26.947], [5.369, 6.165, 24.939], [2.648, 6.167, 25.134], [1.532, 4.418, 25.426], [2.624, 7.99, 21.664], [9.831, 2.488, 15.21], [10.379, 2.552, 22.856], [9.365, 6.163, 26.521], [5.41, 4.42, 26.898], [7.296, 6.31, 21.406], [8.92, 2.578, 21.398], [0.159, 7.92, 26.888], [2.221, 0.786, 19.392], [9.214, 4.408, 23.23], [1.532, 7.918, 25.418], [1.218, 7.771, 23.237], [8.218, 4.418, 26.95], [2.031, 6.005, 21.375], [0.158, 4.413, 26.896], [6.469, 4.545, 23.241], [1.25, 0.84, 23.327], [10.289, 9.524, 22.822], [2.357, 0.904, 21.579], [9.214, 0.752, 23.012], [6.781, 7.912, 25.42], [9.824, 4.462, 17.313], [2.645, 2.67, 25.138], [3.956, 1.036, 22.951], [0.188, 10.066, 17.914], [2.798, 8.039, 19.318], [0.12, 2.66, 24.94], [5.028, 2.828, 22.808], [7.9, 6.163, 25.128], [5.421, 2.844, 18.714], [5.366, 2.676, 24.938], [6.782, 0.917, 25.42], [2.645, 9.668, 25.126], [7.665, 0.943, 21.601], [5.408, 0.919, 26.887], [5.035, 8.908, 19.716], [5.096, 9.775, 22.854], [8.219, 7.91, 26.947], [0.981, 2.282, 21.271], [7.894, 2.669, 25.133], [2.968, 7.921, 26.945], [6.501, 0.915, 23.3], [4.116, 2.669, 26.524], [4.697, 7.299, 21.005], [1.529, 0.917, 25.42], [7.875, 7.31, 16.996], [2.968, 0.916, 26.946], [7.564, 1.278, 19.399], [0.117, 9.668, 24.934], [5.409, 7.918, 26.891], [7.914, 4.31, 21.707], [5.439, 6.496, 22.744], [2.968, 4.421, 26.955], [4.117, 6.168, 26.524], [0.202, 5.846, 22.773], [5.368, 9.663, 24.931], [6.508, 8.108, 23.273], [3.568, 2.746, 21.206], [7.502, 2.556, 16.993], [0.124, 6.163, 24.941], [7.006, 8.297, 19.803], [0.159, 0.912, 26.894], [7.891, 9.665, 25.138], [8.339, 7.805, 20.834], [6.216, 9.836, 15.932], [6.301, 6.711, 16.956], [4.806, 0.02, 16.56], [8.249, 4.73, 14.919], [3.909, 7.996, 23.213], [4.712, 1.628, 16.081], [1.282, 4.258, 23.302], [3.692, 9.706, 21.179], [3.471, 9.678, 15.969], [9.705, 4.141, 15.53], [4.825, 10.425, 18.376], [10.312, 2.219, 18.755], [8.074, 4.048, 19.434], [1.814, 4.019, 19.667], [0.483, 4.935, 14.772], [4.081, 4.738, 22.503], [5.72, 6.729, 15.382], [4.264, 5.048, 19.78], [5.239, 7.732, 17.999], [3.196, 5.913, 17.396], [6.096, 10.132, 21.11], [1.71, 1.542, 16.774], [2.092, 7.013, 18.009], [0.772, 6.092, 18.67], [1.201, 9.576, 21.419], [6.435, 2.757, 21.422], [1.523, 7.91, 16.729], [8.743, 9.588, 21.25], [9.442, 7.409, 19.68], [3.108, 4.499, 20.814], [6.332, 5.107, 17.542], [9.335, 7.604, 22.49], [0.983, 1.016, 18.188], [9.871, 5.166, 20.968], [7.081, 2.749, 18.597]]}, "structure_after_r2SCAN": {"cell_angstrom": [10.5, 10.5, 32.0], "elements": "Si O Si O O Si Si O Si O O O O Si O Si O O O O Si O Si O O Si Si Si O O O O Si O O Si O O O Si O O O Si O Si O O O O O O O Si Si O O O O O O O Si Si Si O Si O O Si O O Hf Hf Hf Hf Hf O O O Hf Hf O Hf Hf O O O O O O Hf O O O O O O Hf Hf O Hf O O O O O O Hf O O O Hf O Hf O Hf Hf O O O O O Hf O Hf O O O O O Hf Hf O Hf Hf O O O O O O O O Tc O Tc Tc O O O O O O Tc O O O O O O O O O O O O Tc O O O O O O Tc O O Tc O Tc", "tags": "111100101001000000000101111000010101001010100010101100110001111111110011222122222111221121121212111112121112121222121121221212121221122121112122111111111111111111111111111111111111", "positions_angstrom": [[7.028, 4.747, 8.874], [5.127, 2.415, 11.609], [1.326, 0.907, 11.365], [1.124, 9.96, 12.12], [0.617, 8.298, 5.537], [5.634, 7.336, 8.217], [5.339, 4.009, 11.234], [6.863, 6.361, 8.667], [10.241, 9.178, 11.687], [8.092, 10.269, 7.613], [0.619, 5.64, 5.672], [5.027, 8.064, 9.521], [3.835, 1.949, 5.046], [0.667, 4.243, 6.502], [4.625, 6.351, 7.391], [8.202, 0.136, 6.018], [4.425, 3.103, 7.288], [7.179, 9.641, 5.206], [0.771, 4.534, 8.101], [8.822, 2.155, 8.247], [4.677, 1.736, 8.126], [5.675, 4.183, 9.626], [8.435, 2.931, 6.88], [2.522, 8.878, 9.431], [6.659, 4.57, 12.016], [2.923, 6.012, 11.272], [4.053, 1.325, 11.025], [1.352, 7.004, 6.132], [7.817, 1.752, 5.895], [5.42, 7.312, 5.045], [9.778, 3.491, 6.18], [10.384, 9.112, 10.047], [3.579, 0.453, 5.689], [8.226, 2.571, 12.027], [2.006, 3.444, 6.07], [3.826, 8.715, 10.389], [9.753, 10.49, 5.538], [1.272, 7.04, 7.766], [3.452, 7.55, 11.481], [5.799, 8.831, 5.611], [4.291, 10.18, 11.014], [2.869, 7.014, 5.584], [2.683, 1.603, 11.864], [7.788, 0.97, 8.661], [6.238, 1.427, 8.45], [0.658, 9.84, 6.034], [8.212, 4.372, 9.934], [2.009, 0.063, 5.48], [0.014, 6.211, 10.013], [0.725, 9.852, 7.643], [8.114, 0.715, 10.199], [9.068, 10.209, 12.22], [3.978, 0.544, 7.267], [3.627, 3.347, 5.892], [10.491, 6.17, 11.641], [1.446, 0.67, 9.765], [5.976, 8.555, 7.204], [4.214, 4.76, 5.293], [7.401, 4.099, 7.403], [1.522, 5.814, 12.106], [10.085, 7.656, 12.208], [3.875, 1.815, 9.504], [8.166, 4.143, 11.555], [1.152, 5.888, 8.905], [8.94, 1.202, 11.513], [4.052, 4.91, 11.654], [1.143, 9.699, 9.173], [9.388, 5.066, 12.143], [4.566, 9.791, 5.128], [4.319, 6.324, 5.788], [10.471, 1.767, 11.499], [2.556, 5.764, 9.702], [6.512, 4.043, 25.468], [9.1, 2.29, 26.566], [3.849, 9.292, 26.559], [9.919, 4.079, 19.153], [9.102, 9.289, 26.564], [7.953, 0.543, 26.992], [5.103, 5.791, 24.983], [2.382, 5.792, 25.179], [1.266, 4.043, 25.47], [2.374, 7.621, 21.723], [9.973, 2.903, 14.944], [10.123, 2.175, 22.894], [9.099, 5.788, 26.566], [5.144, 4.045, 26.942], [7.054, 5.952, 21.45], [8.658, 2.207, 21.454], [-0.107, 7.545, 26.932], [1.919, 0.422, 19.42], [8.963, 4.043, 23.256], [1.266, 7.543, 25.462], [0.956, 7.418, 23.288], [7.952, 4.043, 26.994], [1.787, 5.656, 21.469], [-0.108, 4.038, 26.94], [6.204, 4.168, 23.277], [0.987, 0.431, 23.365], [10.051, 9.173, 22.875], [2.106, 0.502, 21.616], [8.951, 0.382, 23.059], [6.515, 7.538, 25.464], [9.293, 4.394, 17.304], [2.379, 2.295, 25.182], [3.699, 0.668, 22.98], [-0.519, 9.837, 18.56], [2.573, 7.694, 19.348], [-0.146, 2.285, 24.984], [4.783, 2.447, 22.851], [7.634, 5.789, 25.172], [5.13, 2.381, 18.718], [5.1, 2.301, 24.983], [6.516, 0.543, 25.464], [2.379, 9.293, 25.171], [7.417, 0.57, 21.633], [5.142, 0.544, 26.931], [4.795, 8.509, 19.755], [4.85, 9.406, 22.897], [7.953, 7.536, 26.992], [0.732, 1.866, 21.32], [7.628, 2.294, 25.178], [2.702, 7.546, 26.989], [6.237, 0.56, 23.331], [3.85, 2.294, 26.569], [4.451, 6.903, 21.062], [1.263, 0.542, 25.465], [7.66, 6.8, 17.126], [2.702, 0.541, 26.99], [7.361, 0.98, 19.44], [-0.149, 9.294, 24.978], [5.143, 7.543, 26.935], [7.664, 3.928, 21.738], [5.194, 6.126, 22.794], [2.702, 4.046, 26.999], [3.851, 5.793, 26.568], [-0.044, 5.47, 22.811], [5.102, 9.288, 24.976], [6.264, 7.739, 23.307], [3.3, 2.388, 21.215], [7.262, 2.164, 17.016], [-0.142, 5.788, 24.985], [6.816, 7.942, 19.829], [-0.107, 0.538, 26.938], [7.625, 9.29, 25.182], [8.099, 7.428, 20.886], [6.126, 9.406, 16.068], [6.084, 6.211, 17.041], [4.611, -0.547, 16.556], [7.966, 4.791, 14.798], [3.66, 7.627, 23.266], [4.366, 1.015, 15.994], [1.035, 3.877, 23.326], [3.458, 9.32, 21.227], [3.416, 8.913, 15.973], [9.456, 4.419, 15.479], [4.546, 9.949, 18.387], [10.184, 2.125, 18.634], [7.785, 3.711, 19.493], [1.439, 3.718, 19.864], [0.12, 5.586, 15.092], [3.832, 4.387, 22.49], [5.499, 6.33, 15.482], [3.892, 4.665, 19.746], [5.067, 7.202, 18.155], [2.838, 6.08, 16.99], [5.872, 9.731, 21.153], [1.147, 0.582, 16.789], [1.76, 6.892, 17.959], [0.633, 5.728, 18.619], [0.951, 9.197, 21.456], [6.163, 2.376, 21.456], [0.949, 8.011, 17.035], [8.494, 9.208, 21.308], [9.237, 7.067, 19.742], [2.804, 4.114, 20.862], [6.076, 4.58, 17.579], [9.093, 7.228, 22.517], [0.558, 0.595, 18.344], [9.604, 4.83, 21.001], [6.794, 2.406, 18.594]]}, "run_times": ["melt and quench of 2 cells with the learned potential PET-MAD, 64 runs (180 atoms): 2,883 to 8,793 s each on 4 vCPUs (AMD EPYC, Intel Xeon).", "r²SCAN relaxation, 114 runs (180 atoms): 167 to 1,161 s each on 16 vCPUs (AMD EPYC, Intel Xeon).", "HSE06 single point, 4 runs (180 atoms): 916 to 1,909 s each on 16 vCPUs (AMD EPYC, Intel Xeon).", "r²SCAN relaxation (180 atoms): 895 s on 16 vCPUs (AMD EPYC)."]}